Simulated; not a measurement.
{"formula": "Al2CTe", "space_group": "I-42d", "property": "band gap", "method": {"name": "HSE06, without phonons or spin–orbit coupling, but for the values that name the coupling", "program": "dft", "known_error": "In our tests on 150 semiconductors to which it gave 1 to 4 eV, HSE06 missed the measured gap by 0.3 eV on average, and was up to about 1 eV too narrow in ionic ones."}, "notes": ["The change that spin–orbit coupling makes to the gap is from HSE06 made self-consistent with it.", "In our tests on 16 gaps under 4 eV, HSE06 with the coupling was 0.2 eV narrower than measured on average, and it can be 1 eV narrower in an ionic crystal."], "structure": {"cell": {"a": 5.453, "c": 10.042}, "sites": [["Al", "8d", 0.1352, 0.25, 0.125], ["C", "4a", 0, 0, 0], ["Te", "4b", 0, 0, 0.5]], "relaxed_in": "r²SCAN", "starting_structure": "a calculated one from the Alexandria database"}, "values": {"band_gap_eV": 1.4, "gap_type": "direct", "valence_top_at": "Γ", "conduction_bottom_at": "Γ", "least_direct_gap_eV": 1.4, "band_gap_with_spin_orbit_eV": 1.26, "least_direct_gap_with_spin_orbit_eV": 1.26}, "ground_state": {"method": "r²SCAN", "program": "dft", "energy_above_hull_meV_per_atom": 103, "band_gap_eV": 1.08, "band_gap_with_spin_orbit_eV": 0.97, "magnetic_order": "none"}, "run_times": {"this_property": ["HSE06 single point with band energies (8 atoms, 5×5×5 k-mesh, bands at 4 k-points): 20 s on 16 vCPUs (AMD EPYC).", "HSE06 single point (8 atoms, 3×3×3 k-mesh): 6 s on 16 vCPUs (AMD EPYC).", "HSE06+SOC single point (8 atoms, 3×3×3 k-mesh): 19 s on 16 vCPUs (AMD EPYC).", "Together these used 12 vCPU-minutes."]}}